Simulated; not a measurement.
{"formula": "Ba2CuF7", "space_group": "C2/c", "property": "Bader charges", "method": {"name": "r²SCAN, with Bader's analysis of the density", "program": "our DFT code", "known_error": "In our tests on over 100 crystals, our DFT code's and VASP's mean charges of an element differed by 0.01 e in the median, and by about 0.3 e at most, in perchlorates, where our DFT code's match a calculation with all the electrons."}, "notes": ["Sites are numbered by element in the order of the structure's list, and are given only where an element's atoms differ by 0.05 e or more.", "A Bader charge is not an oxidation state: in a salt it's usually smaller, and in an alloy it also counts how the atoms share the space.", "Our own script averages the atoms' charges, and gives any maximum of the density on a bond between two like atoms of a non-metal or metalloid to those atoms.", "The remaining notes are on the crystal's structure and ground state.", "In our tests on oxides and fluorides of Cu or Ag that is beyond divalent, the gap in r²SCAN was typically 45 to 65% narrower than HSE06's, which may itself be too wide."], "structure": {"cell": {"a": 12.308, "b": 8.178, "c": 8.421, "beta": 131.87}, "sites": [["Ba", "8f", 0.1698, 0.0886, 0.0845], ["Cu", "4e", 0, 0.3724, 0.25], ["F", "4e", 0, 0.1081, 0.25], ["F", "8f", 0.0814, 0.3783, 0.14], ["F", "8f", 0.1308, 0.1762, 0.7474], ["F", "8f", 0.1779, 0.3977, 0.4998]], "relaxed_in": "r²SCAN", "starting_structure": "a calculated one from the Alexandria database"}, "values": {"mean_charges_e": {"Ba": 1.74, "Cu": 1.59, "F": -0.72}, "charges_of_unlike_sites_e": {"F1": -0.83, "F2": -0.63, "F3": -0.85, "F4": -0.64}, "mean_basin_volumes_Å3": {"Ba": 23.3, "Cu": 9.6, "F": 14.5}}, "ground_state": {"method": "r²SCAN", "program": "our DFT code", "energy_above_hull_meV_per_atom": 121, "magnetic_order": "none"}, "run_times": {"this_property": ["Our DFT code, r²SCAN single point with Bader charges (20 atoms, 5×5×5 k-mesh): 11 s on 16 vCPUs (AMD EPYC)."]}}